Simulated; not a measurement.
{"formula": "Pb3Zr2TiO9", "space_group": "Cm", "property": "surface energy and band edges", "of": {"face": "(1 1 -1)", "terminations": ["O, with Zr at 0.23 Å and Pb at 0.44 Å beneath it as cut", "2 O, with Pb at 0.17 Å beneath it as cut"]}, "method": {"name": "r²SCAN on a slab", "program": "dft"}, "notes": ["The slab's two sides differ, so its energy and stress are their means, and any pair of numbers is in the order of the terminations.", "The slab is bare and stoichiometric. A learned potential (PET-OMat) chose its cut.", "The values leave out spin–orbit coupling.", "The remaining notes are on the crystal's structure and ground state.", "In a wide-gap oxide of Ti, V, Nb, Ta, Mo or W, the gap in r²SCAN is typically 0 to 15% below the measured edge of absorption, by our tests.", "With spin–orbit coupling a gap in r²SCAN is usually too narrow, so it needn't be nearer the real one than the gap without."], "caution": "Some of these results are doubtful; see the notes after them.", "values": {"mean_surface_energy_J_per_m2": null, "ionisation_energy_eV": null, "electron_affinity_eV": null}, "structure": {"cell": {"a": 5.96, "b": 5.84, "c": 12.179, "beta": 90.65}, "sites": [["Pb", "2a", 0, 0, 0], ["Pb", "2a", 0.0036, 0, 0.3425], ["Pb", "2a", 0.0024, 0, 0.6864], ["Zr", "2a", 0.4472, 0, 0.1843], ["Zr", "2a", 0.4486, 0, 0.5276], ["Ti", "2a", 0.4715, 0, 0.8564], ["O", "2a", 0.3997, 0, 0.0159], ["O", "2a", 0.403, 0, 0.7053], ["O", "2a", 0.4046, 0, 0.3602], ["O", "4b", 0.1586, 0.2517, 0.8633], ["O", "4b", 0.1656, 0.2363, 0.1965], ["O", "4b", 0.1679, 0.2369, 0.5393]], "relaxed_in": "r²SCAN", "starting_structure": "a calculated one from the Materials Project", "slab": {"atoms": 75, "thickness_A": 19.8, "surface_cell": {"a": 4.17, "b": 12.84, "gamma": 89.9}}}, "ground_state": {"method": "r²SCAN", "program": "dft", "energy_above_hull_meV_per_atom": 32, "magnetic_order": "none"}, "notes_on_the_results": {"notes": ["As cut, the slab has an electric field inside, from a polar cut or from charge that passes between its sides, and it wasn't relaxed. Another termination of this face needn't have one. Such a field tilts a slab's levels, and makes its energy depend on its thickness. So its figures are unreliable, and none is given as a value.", "The cut breaks 5.6 Pb–O (2.39 to 2.46 Å), 5.6 Zr–O (2.02 to 2.18 Å) and 1.9 Ti–O (2.38 Å) bonds per nm², besides 11.2 Pb–O (2.76 to 3.08 Å) contacts, for the two new faces together."], "on_the_method": {"known_error": "None applies, since it gives no value."}}, "run_times": {"this_property": ["The learned potential PET-OMat, first guess at the structure, which DFT may not use (15 atoms): 15 s on 4 vCPUs (AMD EPYC).", "The learned potential PET-OMat, screening and relaxations of candidate slabs, 5 runs (at most 128 atoms): from 2.5 min (1 face) to 10 min (12 faces) on 16 vCPUs, summing to 23 min.", "r²SCAN single point, 27 runs: from 12 s (30 atoms, 36 k-points) to 18 min (150 atoms, 35 k-points, cell with vacuum) on 16 vCPUs, summing to 75 min.", "r²SCAN single point, 5 runs: from 20 s (15 atoms, 70 k-points) to 31 s (30 atoms, 32 k-points) on 4 vCPUs (AMD EPYC), summing to 1.9 min.", "r²SCAN relaxation in a fixed cell (45 atoms, 8 k-points, cell with vacuum, 8 steps): 48 s on 16 vCPUs (AMD EPYC).", "r²SCAN single point with band energies (15 atoms, 36 k-points, bands at 1 k-point): 11 s on 4 vCPUs (AMD EPYC).", "HSE06 single point with band energies (15 atoms, 36 k-points, bands at 3 k-points): 28 s on 16 vCPUs (AMD EPYC).", "Together these used 27 vCPU-hours.", "These runs were for 10 cuts of its faces together."]}}